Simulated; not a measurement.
{"formula": "K2Cu3(SeO3)4", "space_group": "P-1", "property": "surface energy and band edges", "of": {"face": "(0 1 0)", "termination": "K, with O at 0.30 Å beneath it as cut"}, "method": {"name": "r²SCAN on a slab, with HSE06 for the band edges that are marked so", "program": "dft", "known_error": "Magnets with a gap are untested, and on ten faces of other crystals ionisation energies were on average 0.8 eV too low in r²SCAN and 0.4 eV off in HSE06, and up to 1.7 and 1.1 too low."}, "notes": ["The slab was started in the crystal's magnetic order, and no other was tried at the face.", "The moments are sizes, for each element's outermost atoms, however deep those lie. Each is within a sphere whose radius is about 0.4 of its atom's shortest bond, so a change in that bond at the face changes the value by that alone.", "The slab's atoms weren't shaken in DFT, so any distortion that orders the orbitals at the face may have been missed. In our tests with a U on six faces whose ions have a choice of orbitals, shaking lowered two surface energies, by 12 and 23%.", "The slab is bare and stoichiometric. A learned potential (PET-OMat) chose its cut and starting positions, from which r²SCAN relaxed it, with its middle held. A reconstruction may have been missed.", "The remaining notes are on the crystal's structure and ground state.", "r²SCAN can choose the wrong magnetic order, or give one to a crystal that really has none."], "caution": "The crystal's structure or ground state is in some doubt; see the notes after the results.", "structure": {"cell": {"a": 5.435, "b": 7.232, "c": 8.376, "alpha": 96.68, "beta": 108.44, "gamma": 92.81}, "sites": [["K", "2i", 0.1483, 0.5804, 0.2894], ["Cu", "1a", 0, 0, 0], ["Cu", "2i", 0.3971, 0.7424, 0.776], ["Se", "2i", 0.1983, 0.1352, 0.4186], ["Se", "2i", 0.427, 0.1885, 0.8728], ["O", "2i", 0.0508, 0.7245, 0.6101], ["O", "2i", 0.1148, 0.9707, 0.2421], ["O", "2i", 0.2714, 0.2128, 0.0308], ["O", "2i", 0.272, 0.7606, 0.9705], ["O", "2i", 0.3751, 0.3769, 0.7773], ["O", "2i", 0.4426, 0.2785, 0.3986]], "relaxed_in": "r²SCAN", "starting_structure": "a calculated one from the Materials Project", "slab": {"atoms": 126, "thickness_A": 21.5, "surface_cell": {"a": 8.38, "b": 10.87, "gamma": 108.4}}}, "values": {"surface_energy_J_per_m2": 0.2, "ionisation_energy_eV": 5.03, "electron_affinity_eV": 3.87, "ionisation_energy_hse06_eV": 6.39, "electron_affinity_hse06_eV": 2.79, "gap_at_face_eV": 1.16, "tensile_surface_stress_averaged_over_directions_N_per_m": 0.1, "outer_atoms_move_out_from_slab_middle_A": {"K": -0.11}, "moment_within_spheres_of_topmost_atoms_μB": {"Cu": 0.64}, "their_moment_within_spheres_in_the_crystal_μB": {"Cu": 0.64}}, "ground_state": {"method": "r²SCAN", "program": "dft", "energy_above_hull_meV_per_atom": 0, "magnetic_order": "antiferromagnetic"}, "notes_on_the_results": {"notes": ["The cut breaks 18.5 K–O (2.74 to 3.46 Å) bonds per nm², besides 4.6 Cu–O (2.64 Å) contacts, for the two new faces together.", "The remaining notes are on the crystal's structure and ground state.", "Without a U, the gap in r²SCAN of a compound with moments on an open d shell can be several times too narrow."]}, "run_times": {"this_property": ["The learned potential PET-OMat, first guess at the structure, which DFT may not use (42 atoms): 8 s on 4 vCPUs (AMD EPYC).", "The learned potential PET-OMat, screening and relaxations of candidate slabs, 4 runs: from 4.3 min (at most 96 atoms, 1 face) to 14 min (at most 199 atoms, 9 faces) on 16 vCPUs, summing to 28 min.", "r²SCAN relaxation in a fixed cell, 6 runs (4 k-points, spin-polarised, cell with vacuum): from 71 s (84 atoms, 7 steps) to 5.0 min (126 atoms, 7 steps) on 16 vCPUs, summing to 15 min.", "r²SCAN single point, 12 runs (spin-polarised): from 19 s (42 atoms, 24 k-points) to 2.9 min (126 atoms, 9 k-points, cell with vacuum) on 16 vCPUs, summing to 13 min.", "r²SCAN single point with band energies, 4 runs (spin-polarised): from 13 s (42 atoms, 18 k-points, bands at 1 k-point) to 6.2 min (126 atoms, 9 k-points, bands at 17 k-points, cell with vacuum) on 16 vCPUs, summing to 15 min.", "HSE06 single point with band energies (42 atoms, 18 k-points, bands at 2 k-points, spin-polarised): 74 s on 32 vCPUs (AMD EPYC).", "HSE06 single point, 3 runs (84 atoms, 4 k-points, spin-polarised, cell with vacuum): 6.9 to 11 min each on 16 vCPUs, summing to 26 min.", "Together these used 27 vCPU-hours.", "These runs were for 3 cuts of its faces together."]}}